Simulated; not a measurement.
{"formula": "Zr2Pd2Cu2InGa", "space_group": "P-4m2", "property": "electric field gradients and quadrupole couplings", "method": {"name": "r²SCAN", "program": "our DFT code", "known_error": "In our tests on 74 crystals, 83 quadrupole couplings of various elements lay typically 10% from the measured ones, and within 25% four times in five, though small ones can be far off."}, "notes": ["The gradients are for atoms at rest. Vzz is the tensor's principal value of largest size. A coupling is the size of eQVzz/h, for the isotope's tabulated quadrupole moment Q (Stone, IAEA, INDC(NDS)-0833, 2021). A site's number counts its element's sites in the structure's order.", "Spin–orbit coupling is left out, which can move the gradients at and beside In. In our tests it moved some heavy elements' by next to nothing, and Bi's in Bi₂Se₃ by over half.", "The gradient at Pd is what is left of large parts that cancel. In our repeats of gradients over 0.3 × 10²¹ V/m² that passed our other checks, our DFT code's and VASP's sizes differed by over a quarter at 3 of 36 sites of Pd and 12 of 55 of Pt."], "caution": "Some of these results are doubtful; see the notes after them.", "values": {"sites": {"Zr1": {"Vzz_1e21_V_per_m2": -0.14, "asymmetry": 0.0, "isotope": "91Zr", "quadrupole_coupling_size_MHz": 0.579, "highest_NQR_line_MHz": 0.174}, "Zr2": {"Vzz_1e21_V_per_m2": 0.58, "asymmetry": 0.0, "isotope": "91Zr", "quadrupole_coupling_size_MHz": 2.46, "highest_NQR_line_MHz": 0.737}, "Pd": {"Vzz_1e21_V_per_m2": 1.75, "asymmetry": 0.69, "isotope": "105Pd", "quadrupole_coupling_size_MHz": 27.9, "highest_NQR_line_MHz": 7.78}, "Cu": {"Vzz_1e21_V_per_m2": 0.58, "asymmetry": 0.5, "Vzz_axis": "at right angles to c", "isotope": "63Cu", "quadrupole_coupling_size_MHz": 3.09, "highest_NQR_line_MHz": 1.61}, "In": {"Vzz_1e21_V_per_m2": 0.01}, "Ga": {"Vzz_1e21_V_per_m2": 0.42, "asymmetry": 0.0, "isotope": "69Ga", "quadrupole_coupling_size_MHz": 1.75, "highest_NQR_line_MHz": 0.877}}}, "structure": {"cell": {"a": 4.519, "c": 6.425}, "sites": [["Zr", "1a", 0, 0, 0], ["Zr", "1c", 0.5, 0.5, 0.5], ["Pd", "2g", 0, 0.5, 0.2632], ["Cu", "2g", 0, 0.5, 0.7371], ["In", "1b", 0.5, 0.5, 0], ["Ga", "1d", 0, 0, 0.5]], "relaxed_in": "r²SCAN", "starting_structure": "a calculated one from the Open Quantum Materials Database"}, "ground_state": {"method": "r²SCAN", "program": "our DFT code", "energy_above_hull_meV_per_atom": 43, "magnetic_order": "none"}, "notes_on_the_results": {"notes": ["By Löwdin's projections, Cu's d orbitals hold 9.71 electrons, and dxy + dx²−y² − (dxz + dyz)/2 − dz² is 0.00, with z along the axis of Vzz. These counts move charge from anions to cations, so they compare only between sites with like neighbours, and to about 0.03 electron. A positive imbalance makes Vzz more positive, but uneven p orbitals, which aren't counted, often outweigh it.", "At Zr1, Zr2, Pd, In and Ga, a coarser mesh of k-points may change the gradient by up to a quarter, or by 0.04 × 10²¹ V/m² where it is small.", "At In the asymmetry comes out as 0.00, and 115In's coupling and highest NQR line as 0.204 and 0.034 MHz. Only Vzz is given as a value, and it shows only that the gradient is near zero, since in a metal so small a one may be mostly the k-mesh's noise."]}, "run_times": {"this_property": ["Our DFT code, r²SCAN single point with electric field gradients (8 atoms, 2,916 k-points): 30 s on 16 vCPUs (AMD EPYC).", "Our DFT code, r²SCAN single point with electric field gradients (8 atoms, 1,372 k-points): 52 s on 4 vCPUs (AMD EPYC).", "Our DFT code, r²SCAN single point (8 atoms, 640 k-points): 41 s on 4 vCPUs (AMD EPYC).", "Together these used 14 vCPU-minutes."]}}